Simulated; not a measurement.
{"formula": "Ba2CaSi4B2O14", "space_group": "I-42m", "property": "surface energy and band edges", "of": {"face": "(1 1 0)", "termination": "2 O, with Ba at 0.60 Å beneath it as cut"}, "method": {"name": "r²SCAN on a slab", "program": "dft"}, "notes": ["The cut parts a slightly buckled plane of atoms, and a face that ends in the whole plane can have very different values.", "The cut breaks 12.5 Ba–O (2.81 to 3.20 Å) and 5.0 Si–O (1.64 Å) bonds per nm², for the two new faces together.", "The slab is bare and stoichiometric. A learned potential (PET-OMat) chose its cut and starting positions, from which r²SCAN relaxed it, with its middle held.", "The remaining notes are on the crystal's structure and ground state.", "The gap in r²SCAN is typically 20 to 30% too narrow, by our tests."], "caution": "Some of these results are doubtful; see the notes after them.", "structure": {"cell": {"a": 10.947, "c": 10.296}, "sites": [["Ba", "8i", 0.2048, 0.2048, 0.4991], ["Ca", "4e", 0, 0, 0.2553], ["Si", "16j", 0.0146, 0.2987, 0.7636], ["B", "8f", 0.167, 0, 0], ["O", "8i", 0.0937, 0.0937, 0.0664], ["O", "16j", 0.0029, 0.1969, 0.3455], ["O", "16j", 0.0604, 0.2462, 0.9023], ["O", "16j", 0.1107, 0.3765, 0.2116]], "relaxed_in": "r²SCAN", "starting_structure": "a measured one from the Crystallography Open Database", "slab": {"atoms": 92, "thickness_A": 15.5, "surface_cell": {"a": 9.3, "b": 9.3, "gamma": 112.7}}}, "values": {"surface_energy_J_per_m2": null, "ionisation_energy_eV": null, "electron_affinity_eV": null}, "ground_state": {"method": "r²SCAN", "program": "dft", "energy_above_hull_meV_per_atom": 0, "magnetic_order": "none"}, "notes_on_the_results": {"notes": ["More than 3.5 Å below the face, neighbouring atoms move 0.7 Å against each other as the slab relaxes, so it may no longer be a piece of this crystal. So its figures are unreliable, and none is given as a value."], "on_the_method": {"known_error": "None applies, since it gives no value."}}, "run_times": {"this_property": ["The learned potential PET-OMat, first guess at the structure, which DFT may not use (46 atoms): 12 s on 4 vCPUs (AMD EPYC).", "The learned potential PET-OMat, screening and relaxations of candidate slabs, 5 runs: from 3.8 min (at most 128 atoms, 1 face) to 17 min (at most 200 atoms, 8 faces) on 16 vCPUs, summing to 42 min.", "r²SCAN relaxation in a fixed cell (92 atoms, 4 k-points, cell with vacuum, 6 steps): 42 s on 16 vCPUs (AMD EPYC).", "r²SCAN single point, 3 runs: from 45 s (46 atoms, 36 k-points) to 2.5 min (92 atoms, 9 k-points, cell with vacuum) on 4 vCPUs (AMD EPYC), summing to 4.6 min.", "r²SCAN single point (46 atoms, 325 k-points): 7 s on one H100 GPU.", "r²SCAN relaxation in a fixed cell, 2 runs (4 k-points, cell with vacuum): 41 s (92 atoms, 7 steps) and 53 s (138 atoms, 6 steps) on 16 vCPUs (AMD EPYC).", "r²SCAN single point, 8 runs: from 20 s (92 atoms, 4 k-points, cell with vacuum) to 5.1 min (138 atoms, 30 k-points, cell with vacuum) on 16 vCPUs (AMD EPYC), summing to 15 min.", "r²SCAN single point, 2 runs (46 atoms, 20 k-points): 39 to 42 s each on 4 vCPUs (AMD EPYC).", "r²SCAN single point with band energies (138 atoms, 9 k-points, bands at 10 k-points, cell with vacuum): 2.5 min on 16 vCPUs (AMD EPYC).", "r²SCAN single point with band energies, 2 runs (46 atoms, bands at 1 k-point): 16 s (2×2×2 k-mesh) and 20 s (16 k-points) on 4 vCPUs (AMD EPYC).", "HSE06 single point with band energies (46 atoms, 2×2×2 k-mesh, bands at 1 k-point): 40 s on 16 vCPUs (AMD EPYC).", "HSE06 single point (92 atoms, 4 k-points, cell with vacuum): 1.9 min on 16 vCPUs (AMD EPYC).", "Together these used 18 vCPU-hours and 7 s of an H100.", "These runs were for 4 cuts of its faces together."]}}